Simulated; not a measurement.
{"formula": "(C2H5N4)(NO3)", "space_group": "Cc", "property": "spin–orbit splittings at the band edges", "method": {"name": "r²SCAN with spin–orbit coupling", "program": "dft", "known_error": "In our tests on 11 semiconductors with no atom heavier than tellurium, r²SCAN's split-off energies were typically 5% under the measured ones (in Carrier and Wei, arXiv:cond-mat/0403409), while its gaps are usually too narrow, and its spin splittings have had only one test against measurement (Sakano et al., arXiv:1205.3005)."}, "notes": ["The bands, and so the gap, were made self-consistent with spin–orbit coupling, with no atom moved.", "Coordinates of k are in the reciprocal axes of the conventional cell.", "The remaining notes are on the crystal's structure and ground state.", "In a crystal of molecules, the gap in r²SCAN+rVV10 was typically 35 to 45% narrower than by G₀W₀ in our tests."], "values": {"r²SCAN_gap_without_the_coupling_eV": 4.01, "r²SCAN_gap_with_the_coupling_eV": 4.01, "valence_top_at": "Γ", "conduction_bottom_at": "zone-boundary point k = (0.5, 0.5, −0.5)", "valence_spin_splitting_meV": 0, "valence_spin_splitting_coefficient_α_eV_Å": "under 0.05", "conduction_spin_splitting_meV": 0, "conduction_spin_splitting_coefficient_α_eV_Å": "under 0.05"}, "structure": {"cell": {"a": 9.526, "b": 5.01, "c": 11.626, "beta": 97.23}, "sites": [["C", "4a", 0, 0.1442, 0], ["C", "4a", 0.1917, 0.1788, 0.9176], ["H", "4a", 0.05, 0.4863, 0.1042], ["H", "4a", 0.109, 0.2516, 0.315], ["H", "4a", 0.2683, 0.1394, 0.8591], ["H", "4a", 0.3981, 0.419, 0.5218], ["H", "4a", 0.4518, 0.3916, 0.7864], ["O", "4a", 0.3012, 0.3041, 0.2653], ["O", "4a", 0.3134, 0.0664, 0.6692], ["O", "4a", 0.4904, 0.212, 0.1876], ["N", "4a", 0.023, 0.185, 0.3512], ["N", "4a", 0.0708, 0.0338, 0.9196], ["N", "4a", 0.0776, 0.3461, 0.0437], ["N", "4a", 0.1982, 0.3705, 0.9943], ["N", "4a", 0.3667, 0.1476, 0.2069]], "relaxed_in": "r²SCAN+rVV10", "starting_structure": "a measured one from the Crystallography Open Database"}, "ground_state": {"method": "r²SCAN+rVV10", "program": "dft", "energy_above_hull_meV_per_atom": 498, "magnetic_order": "none"}, "notes_on_the_results": {"notes": ["Without the coupling, neither edge is a threefold level that lies clear of the other bands, so no split-off energy is given.", "Spins at the valence edge: the band's two branches lie within 1 meV of each other. Near Γ they have no splitting that is linear in k, or one with a coefficient under 0.05 eV Å.", "Spins at the conduction edge: the band's two branches lie within 1 meV of each other. Near the zone-boundary point k = (0.5, 0.5, −0.5) they have no splitting that is linear in k, or one with a coefficient under 0.05 eV Å.", "The remaining notes are on the crystal's structure and ground state.", "Its volume ends 8% smaller than in the measured structure from which it began. The calculation leaves out thermal and zero-point expansion."]}, "run_times": {"this_property": ["r²SCAN single point (30 atoms, 50 k-points): 13 s on 4 vCPUs (Intel Xeon).", "r²SCAN single point (30 atoms, 160 k-points): 16 s on 16 vCPUs (Intel Xeon).", "r²SCAN single point with band energies, 2 runs (30 atoms, 50 k-points): 10 s (bands at 78 k-points) and 13 s (bands at 28 k-points) on 16 vCPUs.", "r²SCAN+SOC single point with band energies (30 atoms, 50 k-points, with a search for the band edges over many further k-points): 53 s on 16 vCPUs (Intel Xeon).", "Together these used 25 vCPU-minutes."]}}